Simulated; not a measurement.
{"material": "amorphous SiO₂/largely crystalline HfO₂ with an oxide layer of 75% W and 25% Yb", "family": "dipole layers between amorphous silica and largely crystalline hafnia", "design": {"dopant": "W", "codopant": "Yb", "share": 25}, "added_cations_1e14_per_cm2": {"W": 5.44, "Yb": 1.81}, "method": "Learned potentials made this structure. NEP89 quenched the two films, and PET-MAD relaxed them, and then, with every mass set to 25 u, melted the middle of the stack at 5000 K, held it at 3200 K for 4.5 ps, cooled it to 1400 K in 9 ps and then to 100 K, and relaxed it. r²SCAN in VASP at 420 eV (PAW, Γ point, dipole correction) then relaxed it for up to 12 steps, towards 0.12 eV/Å. Atoms tagged 0 stayed where the potentials put them, and those tagged 2 moved as one body. A threshold shift is the vacuum step of a blank, which is the same stack with a layer of HfO₂, less this stack's. The learned potential is poor for open 4f shells, so it melted Lu in place of Yb, and only the DFT relaxation tells the two apart. There Yb is trivalent, with its 4f electrons held in the core, so their levels are left out of the gap. Our DFT code has no PAW file of Eu, Gd or Yb with 4f in the core, so VASP calculated these cells. The undoped ones are our DFT code's.", "check_against_measurements": "This method missed its check: for six elements, differences between mean shifts were 0.32 V off, where 0.25 was allowed and predicting no change gives 0.44. That supports a large change's direction, and not its size. The other quantities are unchecked. No measured shift was compared for W. No measured shift was compared for Yb.", "limits": "There is no silicon channel, gate metal or fixed charge, and the layer was put at the interface by hand. The potentials have no explicit long-range electrostatics. PET-MAD's energies favour large dipoles more than r²SCAN's do, so it probably exaggerates differences between layers. The slab's free faces can set its gap. The melt's height is fixed by an assumed volume for each oxide, which the added thickness mostly repeats.", "note": "This is one small glass. Its step scatters from glass to glass by 0.6 to 1.2 V, depending on the layer, so only the mean of many is a prediction. A state's shares are of its weight inside VASP's PAW spheres, and another division would give other shares.", "zero_of_the_shifts": "The blank only adds HfO₂ to HfO₂, which should shift nothing, yet its vacuum step lies 0.26 ± 0.05 V from that of the stack with no layer, for an unknown cause. So the zero of these shifts is unsure by about that much, and those from the blank were mostly more negative than the measured ones. This layer's mean shift is negative from the blank and positive from the stack with no layer, so the calculation doesn't show which way it moves a threshold.", "threshold_shift_of_all_cells_V": {"mean": -0.183, "standard_error": 0.09, "cells": 126, "mean_from_the_stack_with_no_layer": 0.083}, "r2SCAN": {"vacuum_step_hafnia_less_silica_eV": -4.428, "slab_gap_eV": 0.727, "highest_filled_state_shares": {"Si": 0.01, "O": 0.98, "Hf": 0.0, "W": 0.0, "Yb": 0.02}, "lowest_empty_state_shares": {"Si": 0.0, "O": 0.22, "Hf": 0.13, "W": 0.65, "Yb": 0.0}, "threshold_shift_V": 2.649, "largest_force_left_eV_per_angstrom": 1.128, "dopants": {"W": {"effective_coordination_number": 5.06, "oxygen_bond_angstrom": 1.868, "share_of_its_oxygens_on_Si": 0.17, "share_of_its_oxygens_on_Hf": 0.59}, "Yb": {"effective_coordination_number": 4.13, "oxygen_bond_angstrom": 2.1, "share_of_its_oxygens_on_Si": 0.56, "share_of_its_oxygens_on_Hf": 0.0}}, "Si_O_Si_bridges": 42, "oxygens_on_one_Si": 12, "O_O_bonds": 0}, "structure_from_the_learned_potentials": {"cell_angstrom": [10.5, 10.5, 30.0], "elements": "Si O O Si O O O O O O O O O O Si O O O O Si O Si O Si O O O Si O O Si O Si Si O O O O O Si O O Si Si Si Si Si O O O O O O Si Si O O O Si Si Si Si O O O O O O Si Si O O O O O Hf O O Hf Hf O O O Hf Hf O Hf O Hf O O Hf O O O O O O O O O O Hf Hf O Hf O Hf Hf Hf O O Hf O O O O O O O O Hf O O O O O O Hf O O Hf O Hf Hf O Hf O Hf Hf Hf O O O O W O W O O O O O O O O O W O O Yb W O O O Yb O W O W O O O", "tags": "01100000110010110111111101010010011001101110101111100110110000110000011012222112121222122211122222122121112111112111221112112121122211112221212211111111111111111111111111111", "positions_angstrom": [[5.218, 5.362, 7.875], [1.689, 6.129, 11.409], [8.632, 3.686, 9.255], [4.324, 3.213, 5.987], [1.137, 1.319, 5.802], [6.629, 0.207, 6.005], [0.399, 10.289, 7.957], [4.559, 6.758, 7.316], [3.137, 3.57, 9.942], [1.13, 2.017, 10.005], [2.836, 3.386, 5.345], [2.194, 7.564, 6.532], [0.655, 10.474, 11.289], [7.838, 1.337, 8.122], [1.77, 3.282, 9.229], [9.587, 6.088, 10.056], [4.456, 1.588, 6.115], [9.211, 9.499, 9.784], [5.112, 9.1, 10.43], [7.504, 0.506, 13.058], [5.423, 5.405, 9.44], [4.254, 9.928, 9.328], [3.189, 0.349, 10.146], [6.308, 3.172, 13.468], [0.028, 6.51, 5.384], [8.858, 10.348, 12.459], [10.154, 7.907, 7.538], [0.258, 6.867, 10.93], [5.563, 3.87, 5.11], [4.366, 4.037, 7.409], [2.351, 2.624, 13.534], [4.326, 9.26, 6.164], [7.028, 4.199, 5.812], [9.688, 4.864, 8.998], [10.027, 7.086, 12.358], [3.38, 8.829, 8.528], [7.637, 2.713, 6.021], [6.306, 10.179, 12.384], [8.584, 2.466, 19.956], [1.472, 2.885, 6.081], [2.423, 6.724, 13.943], [6.252, 7.43, 12.24], [5.46, 8.875, 11.988], [0.607, 7.782, 6.214], [2.622, 5.716, 12.661], [0.201, 0.11, 6.335], [9.545, 0.075, 10.987], [4.929, 3.031, 12.716], [6.441, 2.766, 15.044], [7.433, 2.125, 12.846], [2.482, 1.613, 12.303], [1.792, 2.91, 7.673], [9.182, 0.542, 6.024], [5.64, 6.14, 13.015], [7.91, 2.241, 9.481], [9.522, 5.233, 7.434], [6.445, 2.447, 10.037], [0.72, 4.482, 9.296], [10.381, 8.952, 8.77], [7.81, 1.194, 6.52], [5.103, 0.162, 6.557], [3.623, 8.076, 7.103], [0.74, 8.059, 9.883], [8.929, 1.467, 10.49], [5.194, 0.178, 8.164], [0.514, 9.245, 5.5], [6.644, 5.122, 7.107], [0.252, 3.848, 5.608], [9.777, 5.136, 5.846], [1.899, 0.961, 10.93], [2.302, 4.198, 13.161], [8.309, 4.967, 5.125], [0.154, 9.822, 21.278], [5.375, 8.496, 23.065], [5.376, 5.777, 22.88], [1.878, 7.031, 24.462], [1.877, 5.778, 22.88], [7.084, 7.568, 17.71], [8.644, 6.076, 20.787], [5.373, 1.776, 24.454], [7.195, 10.283, 20.987], [3.623, 0.483, 24.818], [3.652, 9.819, 21.293], [7.124, 9.614, 23.351], [0.125, 4.368, 23.368], [1.872, 3.251, 23.072], [3.591, 8.144, 14.756], [7.121, 2.923, 24.888], [8.872, 1.776, 24.456], [8.874, 3.254, 23.075], [5.2, 6.71, 14.533], [10.41, 3.529, 19.388], [5.719, 2.236, 19.855], [7.124, 8.178, 24.884], [1.868, 0.527, 22.867], [8.879, 5.782, 22.887], [8.871, 0.529, 22.868], [1.877, 8.498, 23.064], [3.663, 7.055, 19.946], [0.122, 2.922, 24.89], [5.373, 0.525, 22.866], [5.364, 9.456, 19.265], [3.624, 4.366, 23.361], [1.965, 0.384, 20.77], [0.062, 4.701, 21.14], [3.707, 8.567, 18.359], [3.626, 8.179, 24.883], [1.862, 5.871, 20.631], [3.792, 3.324, 19.369], [7.077, 3.616, 19.127], [1.045, 6.935, 18.966], [3.233, 10.402, 17.879], [5.376, 7.03, 24.463], [6.851, 7.247, 20.628], [2.49, 7.678, 16.772], [3.397, 1.734, 20.534], [7.121, 0.481, 24.823], [3.628, 5.734, 24.835], [10.402, 6.018, 16.529], [0.831, 2.368, 14.168], [0.179, 7.268, 21.178], [3.626, 9.614, 23.347], [7.087, 4.691, 21.195], [9.638, 4.243, 14.855], [7.126, 5.734, 24.841], [3.603, 4.71, 21.23], [8.876, 8.5, 23.073], [9.245, 9.98, 19.367], [9.096, 0.792, 20.81], [5.375, 3.25, 23.069], [0.133, 5.735, 24.844], [1.871, 1.776, 24.455], [8.778, 4.862, 19.172], [5.239, 0.476, 20.694], [5.292, 6.022, 20.762], [7.187, 2.603, 17.484], [0.126, 9.616, 23.349], [0.12, 0.481, 24.824], [8.878, 7.033, 24.469], [7.386, 9.055, 18.981], [7.124, 4.368, 23.366], [1.812, 9.265, 19.501], [3.622, 2.924, 24.884], [0.13, 8.179, 24.883], [3.503, 2.501, 17.643], [3.037, 1.081, 16.36], [6.293, 5.217, 16.685], [6.396, 6.847, 16.191], [7.285, 0.23, 14.674], [5.141, 0.891, 16.339], [4.843, 8.043, 16.606], [6.65, 4.853, 13.201], [3.254, 2.202, 14.84], [5.313, 4.746, 19.181], [7.338, 10.425, 17.477], [8.917, 7.612, 19.47], [10.488, 3.368, 17.403], [6.852, 1.258, 16.204], [8.982, 1.678, 15.767], [0.475, 1.744, 20.308], [9.616, 6.393, 14.216], [0.093, 8.446, 19.729], [4.239, 5.714, 12.267], [4.2, 8.797, 13.02], [7.794, 7.032, 15.086], [4.992, 3.758, 10.656], [10.342, 8.757, 17.731], [0.654, 7.579, 16.653], [1.9, 4.258, 19.365], [10.296, 2.796, 15.649], [3.018, 10.019, 15.335], [1.298, 1.406, 16.453], [0.233, 8.148, 15.053]]}, "structure_after_r2SCAN": {"cell_angstrom": [10.5, 10.5, 30.0], "elements": "Si O O Si O O O O O O O O O O Si O O O O Si O Si O Si O O O Si O O Si O Si Si O O O O O Si O O Si Si Si Si Si O O O O O O Si Si O O O Si Si Si Si O O O O O O Si Si O O O O O Hf O O Hf Hf O O O Hf Hf O Hf O Hf O O Hf O O O O O O O O O O Hf Hf O Hf O Hf Hf Hf O O Hf O O O O O O O O Hf O O O O O O Hf O O Hf O Hf Hf O Hf O Hf Hf Hf O O O O W O W O O O O O O O O O W O O Yb W O O O Yb O W O W O O O", "tags": "01100000110010110111111101010010011001101110101111100110110000110000011012222112121222122211122222122121112111112111221112112121122211112221212211111111111111111111111111111", "positions_angstrom": [[5.218, 5.362, 7.875], [1.637, 6.23, 11.422], [8.615, 3.722, 9.307], [4.324, 3.213, 5.987], [1.137, 1.319, 5.802], [6.629, 0.207, 6.005], [0.399, 10.289, 7.957], [4.559, 6.758, 7.316], [3.07, 3.645, 9.961], [1.056, 2.117, 10.026], [2.836, 3.386, 5.345], [2.194, 7.564, 6.532], [0.65, 10.549, 11.319], [7.838, 1.337, 8.122], [1.726, 3.349, 9.206], [9.566, 6.148, 10.06], [4.456, 1.588, 6.115], [9.225, 9.492, 9.827], [4.953, 9.242, 10.53], [7.49, 0.833, 12.949], [5.452, 5.409, 9.443], [4.198, 9.979, 9.288], [3.124, 0.46, 10.027], [6.38, 3.528, 13.307], [0.028, 6.51, 5.384], [8.812, 10.506, 12.496], [10.154, 7.907, 7.538], [0.245, 6.959, 10.874], [5.563, 3.87, 5.11], [4.366, 4.037, 7.409], [2.372, 2.781, 13.384], [4.326, 9.26, 6.164], [7.028, 4.199, 5.812], [9.653, 4.91, 8.995], [10.021, 7.327, 12.275], [3.38, 8.829, 8.528], [7.637, 2.713, 6.021], [6.248, 10.561, 12.279], [8.434, 3.312, 19.655], [1.472, 2.885, 6.081], [2.461, 6.899, 13.935], [6.197, 7.798, 12.335], [5.391, 9.223, 12.065], [0.607, 7.782, 6.214], [2.633, 5.899, 12.625], [0.201, 0.11, 6.335], [9.539, 0.106, 10.998], [4.982, 3.289, 12.623], [6.445, 3.217, 14.907], [7.528, 2.465, 12.767], [2.537, 1.672, 12.246], [1.792, 2.91, 7.673], [9.182, 0.542, 6.024], [5.6, 6.437, 12.977], [7.916, 2.251, 9.459], [9.522, 5.233, 7.434], [6.439, 2.382, 10.021], [0.699, 4.565, 9.277], [10.381, 8.952, 8.77], [7.81, 1.194, 6.52], [5.103, 0.162, 6.557], [3.623, 8.076, 7.103], [0.786, 8.11, 9.847], [8.924, 1.484, 10.482], [5.194, 0.178, 8.164], [0.514, 9.245, 5.5], [6.644, 5.122, 7.107], [0.252, 3.848, 5.608], [9.777, 5.136, 5.846], [1.868, 1.038, 10.874], [2.411, 4.353, 13.108], [8.309, 4.967, 5.125], [0.122, 10.728, 20.9], [5.234, 9.428, 22.694], [5.235, 6.71, 22.509], [1.737, 7.964, 24.091], [1.736, 6.71, 22.509], [7.048, 8.129, 17.515], [8.574, 6.81, 20.433], [5.232, 2.708, 24.083], [7.021, 11.143, 20.646], [3.482, 1.416, 24.447], [3.517, 10.671, 20.922], [6.983, 10.546, 22.98], [-0.016, 5.301, 22.997], [1.731, 4.184, 22.701], [3.523, 8.35, 14.83], [6.981, 3.856, 24.517], [8.731, 2.709, 24.085], [8.734, 4.187, 22.704], [5.123, 6.928, 14.547], [10.286, 4.317, 19.056], [5.556, 3.064, 19.406], [6.983, 9.11, 24.513], [1.727, 1.46, 22.496], [8.738, 6.715, 22.516], [8.731, 1.462, 22.496], [1.736, 9.431, 22.693], [3.572, 7.905, 19.534], [-0.018, 3.855, 24.518], [5.232, 1.458, 22.495], [5.248, 10.138, 18.93], [3.484, 5.298, 22.99], [1.942, 1.214, 20.175], [-0.102, 5.578, 20.826], [3.52, 9.391, 18.073], [3.486, 9.112, 24.512], [1.698, 6.711, 20.305], [3.671, 4.18, 19.192], [6.961, 4.428, 18.61], [0.792, 7.571, 18.716], [3.158, 11.522, 18.434], [5.235, 7.962, 24.092], [6.75, 8.098, 20.28], [2.412, 7.904, 16.744], [3.292, 2.718, 20.468], [6.981, 1.414, 24.452], [3.487, 6.667, 24.464], [10.136, 6.519, 16.466], [0.858, 2.542, 14.008], [0.009, 8.139, 20.912], [3.485, 10.547, 22.976], [6.944, 5.587, 20.857], [9.829, 4.664, 14.593], [6.985, 6.667, 24.47], [3.482, 5.647, 20.898], [8.735, 9.433, 22.702], [9.063, 10.704, 19.133], [8.96, 1.657, 20.461], [5.234, 4.183, 22.698], [-0.008, 6.668, 24.473], [1.731, 2.708, 24.084], [8.662, 5.622, 18.819], [5.068, 1.303, 20.242], [5.178, 6.877, 20.409], [7.301, 3.06, 17.317], [-0.014, 10.549, 22.978], [-0.021, 1.414, 24.453], [8.737, 7.966, 24.098], [7.25, 9.667, 18.82], [6.984, 5.301, 22.995], [1.704, 9.805, 19.156], [3.482, 3.856, 24.513], [-0.011, 9.112, 24.512], [3.355, 3.329, 17.459], [3.056, 1.726, 16.484], [6.527, 5.569, 16.743], [6.404, 7.227, 16.132], [7.13, 0.633, 14.569], [5.072, 1.554, 16.462], [4.797, 8.338, 16.514], [6.668, 5.2, 13.127], [3.268, 2.383, 14.746], [5.168, 5.569, 18.895], [7.317, 10.88, 17.249], [8.846, 8.319, 19.117], [10.384, 3.849, 17.159], [6.831, 1.738, 16.068], [8.916, 2.105, 15.498], [0.335, 2.54, 19.928], [9.598, 6.819, 14.145], [-0.073, 9.302, 19.456], [4.23, 6.02, 12.218], [4.204, 9.216, 13.232], [7.714, 7.511, 14.95], [4.979, 3.741, 10.528], [10.306, 9.482, 17.426], [0.559, 8.015, 16.612], [1.752, 5.049, 19.123], [10.309, 3.149, 15.427], [3.126, 10.264, 16.144], [1.259, 1.913, 16.41], [0.368, 8.522, 14.916]]}, "run_times": ["melt and quench of 2 cells with the learned potential PET-MAD, 64 runs (173 atoms): 2,274 to 6,916 s each on 4 vCPUs (AMD EPYC, Intel Xeon).", "r²SCAN relaxation in VASP, 128 runs (173 atoms): 1,358 to 14,206 s each on 16 vCPUs (AMD EPYC, Intel Xeon).", "HSE06 single point in VASP, 4 runs (173 atoms): 2,264 to 3,886 s each on 16 vCPUs (AMD EPYC, Intel Xeon)."]}